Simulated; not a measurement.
{"formula": "BaWO4", "space_group": "I4_1/a", "property": "relaxed structure and ground state", "method": {"name": "r²SCAN+D3", "program": "dft", "in_general": "The crystal is relaxed with density functional theory in a plane-wave PAW code, using r²SCAN+D3, with spin. That is r²SCAN, a meta-GGA functional, with the D3(BJ) correction for dispersion forces. DFT starts from a learned potential's guess (PET-MAD or PET-OMat) where that lies near the starting structure, and from the starting structure too where the guess goes far. A few collinear magnetic orders are tried wherever a moment survives, and the relaxation keeps the starting symmetry unless such an order lowers it. All this is at 0 K, for perfectly ordered crystals, without zero-point energy, spin–orbit coupling or a Hubbard U. D3 adds an attraction between pairs of atoms, whose strength goes by their elements and their numbers of neighbours. It is used with Becke–Johnson damping and without its three-body term. D4 has one, but its pair terms differ too, since they depend on charges and have other fitted numbers. In the binding between layers, chains or molecules, that difference outweighed the triples in about half of 38 crystals that we compared. For some elements the pairs' strength can change abruptly with the number of neighbours, which put steps of up to 75 meV per atom in the energies of their measured crystals as we scaled the cells. Such steps turned up with Cr, Mn, Fe, Co, Ni, Ge, Mo, Tc, Ru, Pd, In, Sn, W, Re, Tl and Pb, though seldom with some of them."}, "notes": ["The dispersion term of r²SCAN+D3 can change abruptly with an atom's number of neighbours. As we scaled measured crystals' cells, this put steps of up to 8 meV per atom in the energies of some with W. We didn't check this crystal or its elements' references for such a step. One could make its cell and energy wrong."], "structure": {"origin_choice": 2, "cell": {"a": 5.623, "c": 12.616}, "sites": [["Ba", "4a", 0, 0.25, 0.125], ["W", "4b", 0, 0.25, 0.625], ["O", "16f", 0.1267, 0.0196, 0.704]], "relaxed_in": "r²SCAN+D3", "starting_structure": "a calculated one from the Materials Project", "before_relaxation": {"space_group": "I4_1/a", "origin_choice": 2, "cell": {"a": 5.667, "c": 12.739}, "sites": [["Ba", "4a", 0, 0.25, 0.125], ["W", "4b", 0, 0.25, 0.625], ["O", "16f", 0.1255, 0.0193, 0.7036]]}}, "values": {"volume_Å3_per_atom": 16.62, "density_g_per_cm3": 6.41, "formation_energy_eV_per_atom": -2.886, "band_gap_eV": 5.25, "least_direct_gap_eV": 5.29, "magnetic_order": "none"}, "notes_on_the_results": {"notes": ["Relaxed BaWO₄: space group I4_1/a, 12 atoms in the primitive cell, 16.62 Å³ per atom, 6.41 g/cm³", "Neighbours: Ba has 8 O (4 at 2.73 and 4 at 2.77 Å) [BaO₈ triangular dodecahedron]. W has 4 O at 1.78 Å [WO₄ tetrahedron]. O has 1 W at 1.78 Å and 2 Ba at 2.73 and 2.77 Å. The shortest Ba–W distance is 3.98 Å.", "Formation energy: −2.886 eV per atom, from bcc Ba (space group Im-3m), bcc W (space group Im-3m) and O₂ molecules.", "Magnetism: no moments survive from a start with parallel spins.", "Band gap (r²SCAN+D3): 5.25 eV, indirect, from Γ to the zone-boundary point k = (0, 0, 1). The least direct gap is 5.29 eV, at Γ. Here k is in the reciprocal axes of the conventional cell."]}, "run_times": {"this_calculation": ["r²SCAN+D3 single point, 2 runs (12 atoms): 6 s (200 k-points) and 48 s (4×4×4 k-mesh, spin-polarised) on 4 vCPUs.", "r²SCAN+D3 relaxation (12 atoms, 4×4×4 k-mesh, 5 steps): 49 s on 4 vCPUs (Intel Xeon).", "r²SCAN+D3 single point with band energies, 2 runs (12 atoms, 4×4×4 k-mesh): 3 s (bands at 6 k-points) and 8 s (bands at 44 k-points) on 4 vCPUs (AMD EPYC).", "s-dftd3, D3 dispersion energies at several volumes (12 atoms): 1 s on 4 vCPUs (AMD EPYC).", "Together these used 7.7 vCPU-minutes."]}}